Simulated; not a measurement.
{"formula": "Cu2HfTeSeS", "space_group": "C2/m", "property": "band gap", "method": {"name": "HSE06, without phonons or spin–orbit coupling, but for the values that name the coupling", "program": "dft", "known_error": "In our tests on nine compounds of Cu with an early transition metal, HSE06 was usually too wide, by 0.3 eV on average, and in two such oxides of Ag it was within 0.25."}, "notes": ["HSE06's band edges were sought on its k-mesh, at points where the ground state's bands lie at or near their edges, and where its own levels pointed to a narrower gap. So a place that symmetry doesn't fix is usually taken from those bands, and is only rough.", "The change that spin–orbit coupling makes to the gap is from HSE06 made self-consistent with it.", "Coordinates of k are in the reciprocal axes of the conventional cell."], "structure": {"cell": {"a": 19.319, "b": 3.925, "c": 7.222, "beta": 99.31}, "sites": [["Cu", "4i", 0.0424, 0, 0.163], ["Cu", "4i", 0.2896, 0, 0.5751], ["Hf", "4i", 0.3616, 0, 0.9511], ["Te", "4i", 0.2512, 0, 0.2176], ["Se", "4i", 0.4174, 0, 0.6542], ["S", "4i", 0.0811, 0, 0.8711]], "relaxed_in": "r²SCAN", "starting_structure": "a calculated one from the Open Quantum Materials Database"}, "values": {"band_gap_eV": 0.98, "gap_type": "indirect", "valence_top_at": "Γ", "conduction_bottom_at": "zone-boundary point k = (0, 0, 0.5)", "least_direct_gap_eV": 1.23, "least_direct_gap_at": "near k = (0.5, 0, 0.06)", "band_gap_with_spin_orbit_eV": 0.89, "least_direct_gap_with_spin_orbit_eV": 1.15}, "ground_state": {"method": "r²SCAN", "program": "dft", "energy_above_hull_meV_per_atom": 60, "band_gap_eV": 0.52, "band_gap_with_spin_orbit_eV": 0.47, "magnetic_order": "none"}, "run_times": {"this_property": ["HSE06 single point with band energies, 2 runs (12 atoms): 16 s (15 k-points, bands at 2 k-points) and 48 s (64 k-points, bands at 5 k-points) on 16 vCPUs (AMD EPYC).", "HSE06 single point (12 atoms, 64 k-points): 28 s on 16 vCPUs (AMD EPYC).", "HSE06+SOC single point with band energies (12 atoms, 15 k-points, bands at 2 k-points): 68 s on 32 vCPUs (AMD EPYC).", "Together these used 61 vCPU-minutes."]}}